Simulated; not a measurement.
{"formula": "CuFe(PO4)2", "space_group": "R3", "property": "band gap", "method": {"name": "HSE06, without phonons or spin–orbit coupling", "program": "dft", "known_error": "In our tests on 44 magnetic insulators of 3d metals, HSE06 missed the measured gap, mostly an edge of absorption, by 0.7 eV on average, and was usually too wide."}, "notes": ["The least direct gap is taken within one spin.", "HSE06 can hold up moments and open a false gap in a compound that is really a metal, as many with one d electron or a mixed valence are.", "Coordinates of k are in the reciprocal axes of the conventional cell.", "The remaining notes are on the crystal's structure and ground state.", "r²SCAN binds monovalent Cu in oxides too weakly against divalent Cu and the metal, by about 0.1 eV for each Cu atom in our test against measurement. So it makes Cu₂O unstable against CuO and Cu, though the real one is stable.", "r²SCAN+U can choose the wrong magnetic order, or give one to a crystal that really has none."], "caution": "Some of these results are doubtful; see the notes after them.", "structure": {"cell": {"a": 8.511, "c": 20.218}, "sites": [["Cu", "3a", 0, 0, 0], ["Cu", "3a", 0, 0, 0.1423], ["Cu", "3a", 0, 0, 0.5002], ["Fe", "3a", 0, 0, 0.3551], ["Fe", "3a", 0, 0, 0.6451], ["Fe", "3a", 0, 0, 0.8556], ["P", "9b", 0.0011, 0.2989, 0.7509], ["P", "9b", 0.0013, 0.7058, 0.2486], ["O", "9b", 0.0093, 0.204, 0.8127], ["O", "9b", -0.0026, 0.7981, 0.1853], ["O", "9b", 0.0165, 0.812, 0.3104], ["O", "9b", 0.0209, 0.8384, 0.9263], ["O", "9b", 0.1387, 0.4632, 0.3555], ["O", "9b", 0.1576, 0.4988, 0.0934], ["O", "9b", 0.1656, 0.6738, 0.24], ["O", "9b", 0.1732, 0.4888, 0.7402]], "relaxed_in": "r²SCAN+U (U = 2.5 eV on Fe)", "starting_structure": "a calculated one from the Alexandria database"}, "values": {"band_gap_eV": 0.98, "gap_type": "between opposite spins", "valence_top_at": "zone-boundary point k = (0.5, 0, 0.5)", "conduction_bottom_at": "zone-boundary point k = (0, 0.5, 1)", "least_direct_gap_eV": 1.11, "least_direct_gap_at": "zone-boundary point k = (0.5, 0, 0.5)", "sizes_of_the_largest_moments_within_atomic_spheres_μB": {"Fe": 4.0, "Cu": 1.18}}, "ground_state": {"method": "r²SCAN+U", "program": "dft", "energy_above_hull_meV_per_atom": 89, "band_gap_eV": 0.33, "magnetic_order": "ferrimagnetic"}, "notes_on_the_results": {"notes": ["Those differ slightly, which adds to the error of any difference between the runs, and can by itself fail a check.", "The valence top is in the majority spin, and the conduction bottom in the other.", "The remaining notes are on the crystal's structure and ground state.", "Another structure of this formula, one from Alexandria in space group P2_1/m, lies 34 meV per atom below the crystal."]}, "run_times": {"this_property": ["HSE06 single point with band energies, 2 runs (36 atoms, 16 k-points, bands at 4 k-points, spin-polarised): 2.6 to 2.8 min each on 16 vCPUs (AMD EPYC).", "PBEsol+U single point, 3 runs (36 atoms, 9 k-points, spin-polarised): 38 to 88 s each on 4 vCPUs (AMD EPYC), summing to 3.3 min.", "PBEsol+U single point (36 atoms, 9 k-points, spin-polarised): 64 s on 16 vCPUs (AMD EPYC).", "PBEsol+U search for the lowest filling of the orbitals (36 atoms, 9 k-points, spin-polarised, light settings): 3.8 min on 4 vCPUs (AMD EPYC).", "PBEsol+U single point, 3 runs (36 atoms, 9 k-points, spin-polarised): 22 s to 2.4 min each on 4 vCPUs, summing to 3.2 min.", "Together these used 2.4 vCPU-hours."]}}